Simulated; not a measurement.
{"material": "Co(0001) on MgF₂(110) (rutile structure)", "family": "metal films on oxides and halides", "design": {"metal": "Co(0001)", "substrate": "MgF2(110)"}, "interface": "Co(0001) on MgF₂(110) (rutile structure)", "metal_structure": "hcp", "model": "A clean film on a clean face, at 0 K. It is strained to a common cell with at least six of its atoms to a layer, and never to a smaller one or a multiple of that, even where the two lattices match, so it usually meets the face at many different sites. The work of adhesion is the work to part them, or twice the metal's surface energy if that is less. The contact angle follows from it by the Young–Dupré equation.", "method": "r²SCAN+rVV10 with PAW at 450 eV, in the DFT code. The learned potential PET-MAD searched for the face's reconstruction and the film's placing, and DFT relaxed the lowest that it found, with the ceramic's lower half held and the film's outer layers rigid. There is no dipole correction. Each material's crystal and surface energy, and an insulator's band edges, were calculated once beforehand, and aren't among this design's timed runs.", "check_against_measurements": {"summary": "The work of adhesion was compared with published wetting, mostly read at second hand (Harding 1970, Ogino 1973, Li 1992, Gladkikh 2015, and others). Nearly all is of liquid drops, whose works were divided by 0.78, the median ratio of the liquids' measured tensions to the calculated surface energies. On 46 pairs, changes were 0.73 J/m² off, against 0.84 for predicting none, but changes of substrate alone were no better than predicting none, and Fe, Co and Ni on silica came out about 1 J/m² too low. So the least change is supported only for a change of metal. A single contact angle, fitted to all pairs, does better, at 0.60. Pairs that reacted in the laboratory were left out, though some are allowed here, such as Ti on MgO. The angle was not scored, and the height and the barrier are unchecked. Three pairs that were found later, on Y₂O₃ and BaTiO₃, were missed by 0.4 to 0.6 J/m², and leave those figures nearly as they are. Only 16 of the listed crystals were compared, so the rest are unchecked, as are films of Sb, Bi and compounds.", "properties": {"work of adhesion": {"bar": "missed, with an error in a change of 0.73 J/m² where at most 0.45 was allowed, and 73% of signs right where 80% were needed", "least_change_taken_as_resolved": "0.8 J/m²"}}, "failed": {"a work of adhesion's change between two substrates": "an error in a change of 0.68 J/m², against a bar of 0.45 and 0.60 for predicting no change"}}, "warnings": ["The pair was screened for reactions by a potential with no spin, which can miss this metal's."], "work_of_adhesion_J_per_m2": 0.63, "work_to_part_J_per_m2": 0.63, "work_to_part_before_sides_relax_J_per_m2": 0.77, "work_to_part_by_PET_MAD_J_per_m2": 0.54, "given_back_as_sides_relax_J_per_m2": {"film": 0.02, "ceramic": 0.12}, "contact_angle_degrees": 139, "metal_surface_energy_J_per_m2": 2.55, "ceramic_surface_energy_mean_of_both_faces_J_per_m2": 0.91, "first_layer_above_highest_ceramic_atom_angstrom": 2.12, "first_layer_to_nearest_ceramic_atom": {"Co–F": {"least_angstrom": 2.1, "mean_angstrom": 2.88, "film_atoms": 15, "film_atoms_near_the_least": 4, "near_means_within_angstrom": 0.35}, "Co–Mg": {"least_angstrom": 3.4, "mean_angstrom": 3.56, "film_atoms": 15, "film_atoms_near_the_least": 13, "near_means_within_angstrom": 0.35}}, "in_the_top_angstrom_of_a_cell_of_the_bare_face": "1 F", "area_angstrom2": 79.1, "film_principal_strains": [0.0169, -0.0138], "angle_as_laid_between_film_shortest_in_plane_bond_and_face_shortest_repeat_degrees": 0.0, "k_mesh": [3, 3, 1], "electron_barrier_with_HSE06_edges_eV": 3.05, "ceramic_HSE06_gap_on_its_mesh_eV": 9.54, "barrier_range_over_the_middle_atoms_eV": 1.17, "barrier_definition": "The bulk's HSE06 conduction edge, lined up on the electrostatic potential at the slab's middle atoms, less the slab's r²SCAN+rVV10 Fermi level. The range is the span of those atoms' line-ups. That span is between single sites of a thin, relaxed slab, and isn't the mean's error. In 173 test designs the innermost atoms alone moved the mean by at most about 0.25 eV.", "bulk_HSE06_and_r2SCAN_edges_seconds_on_16_CPUs": 7, "structure_relaxed_by_PET_MAD": {"cell_angstrom": [[-6.511, 6.076, 0.0], [-6.511, -6.076, 0.0], [0.0, 0.0, 27.825]], "elements": ["F", "F", "F", "F", "Mg", "Mg", "Mg", "Mg", "Mg", "Mg", "Mg", "Mg", "F", "F", "F", "F", "F", "F", "F", "F", "F", "F", "F", "F", "F", "F", "F", "F", "Mg", "Mg", "Mg", "Mg", "Mg", "Mg", "Mg", "Mg", "F", "F", "F", "F", "F", "F", "F", "F", "F", "F", "F", "F", "F", "F", "F", "F", "Mg", "Mg", "Mg", "Mg", "Mg", "Mg", "Mg", "Mg", "F", "F", "F", "F", "F", "F", "F", "F", "F", "F", "F", "F", "Co", "Co", "Co", "Co", "Co", "Co", "Co", "Co", "Co", "Co", "Co", "Co", "Co", "Co", "Co", "Co", "Co", "Co", "Co", "Co", "Co", "Co", "Co", "Co", "Co", "Co", "Co", "Co", "Co", "Co", "Co", "Co", "Co", "Co", "Co", "Co", "Co", "Co", "Co", "Co", "Co", "Co", "Co", "Co", "Co", "Co", "Co", "Co", "Co", "Co", "Co", "Co", "Co", "Co", "Co", "Co", "Co", "Co", "Co", "Co"], "positions_angstrom": [[-3.255, 3.034, 5.5], [-3.255, -0.004, 5.5], [-9.766, -0.004, 5.5], [-9.766, 3.034, 5.5], [-9.764, -1.523, 6.635], [-3.253, 1.515, 6.635], [-9.764, 1.515, 6.635], [-3.253, -1.523, 6.635], [-6.509, -3.041, 6.85], [-6.509, 6.073, 6.85], [-6.509, -0.003, 6.85], [-6.509, 3.035, 6.85], [-5.281, 4.554, 6.673], [-5.281, 1.516, 6.673], [-5.281, -4.56, 6.673], [-5.281, -1.522, 6.673], [-7.736, -1.522, 6.669], [-7.736, -4.56, 6.669], [-7.736, 1.516, 6.669], [-7.736, 4.554, 6.669], [-9.764, -3.04, 8.052], [-3.253, -0.002, 8.052], [-9.764, -0.002, 8.052], [-9.764, 3.036, 8.052], [-6.511, -3.039, 8.766], [-13.022, -0.0, 8.766], [-6.511, -0.0, 8.766], [-6.511, 3.038, 8.766], [-6.511, -1.519, 10.04], [-6.511, -4.557, 10.04], [-6.511, 1.519, 10.04], [-6.511, 4.557, 10.04], [-3.256, 3.038, 10.04], [-3.256, -0.0, 10.04], [-9.767, 0.0, 10.04], [-3.256, -3.038, 10.04], [-8.483, -1.519, 10.04], [-1.971, 1.519, 10.04], [-8.483, 1.519, 10.04], [-1.971, -1.519, 10.04], [-11.052, -1.519, 10.04], [-4.54, 1.519, 10.04], [-11.052, 1.519, 10.04], [-4.54, -1.519, 10.04], [-6.522, -3.042, 11.368], [-6.521, 6.077, 11.368], [-6.512, 0.0, 11.368], [-6.511, 3.036, 11.367], [-9.766, -3.055, 12.017], [-3.254, 0.009, 12.02], [-9.769, -0.003, 11.988], [-9.768, 3.032, 11.989], [-9.774, -1.508, 13.25], [-3.263, 1.514, 13.339], [-9.774, 1.512, 13.233], [-3.263, -1.54, 13.257], [-6.522, -3.04, 13.37], [-13.036, -0.002, 13.372], [-6.508, -0.002, 13.374], [-6.511, 3.037, 13.366], [-5.245, 4.569, 13.338], [-5.234, 1.519, 13.372], [-5.251, -4.562, 13.342], [-5.243, -1.536, 13.334], [-7.79, -1.508, 13.356], [-7.803, -4.558, 13.387], [-7.784, 1.515, 13.348], [-7.794, 4.542, 13.35], [-3.28, 3.121, 14.517], [-3.286, -0.092, 14.528], [-9.781, 0.027, 14.465], [-9.784, 2.986, 14.47], [-7.574, 1.449, 16.474], [-9.796, 0.211, 16.419], [-12.022, -0.99, 16.482], [-14.085, -2.19, 16.496], [-9.794, 2.702, 16.422], [-12.028, 1.45, 16.464], [-14.086, 0.239, 16.527], [-16.285, -0.916, 16.477], [-12.024, 3.889, 16.488], [-14.089, 2.656, 16.524], [-16.278, 1.446, 16.605], [-12.029, 6.316, 16.515], [-14.087, 5.088, 16.492], [-16.292, 3.811, 16.458], [-12.024, -3.423, 16.511], [-13.408, -3.414, 18.385], [-9.085, 1.452, 18.325], [-11.201, 0.236, 18.345], [-13.372, -0.986, 18.395], [-9.079, 3.886, 18.342], [-11.201, 2.663, 18.348], [-13.36, 1.45, 18.398], [-15.558, 0.223, 18.414], [-11.206, 5.094, 18.376], [-13.378, 3.886, 18.394], [-15.564, 2.677, 18.405], [-17.745, 1.449, 18.41], [-13.412, 6.313, 18.384], [-9.083, -0.984, 18.335], [-11.203, -2.196, 18.368], [-7.616, 1.451, 20.322], [-9.787, 0.236, 20.322], [-11.957, -0.979, 20.322], [-14.128, -2.194, 20.322], [-9.787, 2.667, 20.322], [-11.957, 1.451, 20.322], [-14.128, 0.236, 20.322], [-16.298, -0.979, 20.322], [-11.957, 3.882, 20.322], [-14.128, 2.667, 20.322], [-16.298, 1.451, 20.322], [-11.957, 6.312, 20.322], [-14.128, 5.097, 20.322], [-16.298, 3.882, 20.322], [-11.957, -3.41, 20.322], [-13.404, -3.41, 22.325], [-9.063, 1.452, 22.325], [-11.234, 0.236, 22.325], [-13.404, -0.979, 22.325], [-9.063, 3.882, 22.325], [-11.234, 2.667, 22.325], [-13.404, 1.452, 22.325], [-15.575, 0.236, 22.325], [-11.234, 5.097, 22.325], [-13.404, 3.882, 22.325], [-15.575, 2.667, 22.325], [-17.745, 1.452, 22.325], [-13.404, 6.313, 22.325], [-9.063, -0.979, 22.325], [-11.234, -2.194, 22.325]]}, "structure_relaxed_by_DFT": {"cell_angstrom": [[-6.511, 6.076, 0.0], [-6.511, -6.076, 0.0], [0.0, 0.0, 27.825]], "elements": ["F", "F", "F", "F", "Mg", "Mg", "Mg", "Mg", "Mg", "Mg", "Mg", "Mg", "F", "F", "F", "F", "F", "F", "F", "F", "F", "F", "F", "F", "F", "F", "F", "F", "Mg", "Mg", "Mg", "Mg", "Mg", "Mg", "Mg", "Mg", "F", "F", "F", "F", "F", "F", "F", "F", "F", "F", "F", "F", "F", "F", "F", "F", "Mg", "Mg", "Mg", "Mg", "Mg", "Mg", "Mg", "Mg", "F", "F", "F", "F", "F", "F", "F", "F", "F", "F", "F", "F", "Co", "Co", "Co", "Co", "Co", "Co", "Co", "Co", "Co", "Co", "Co", "Co", "Co", "Co", "Co", "Co", "Co", "Co", "Co", "Co", "Co", "Co", "Co", "Co", "Co", "Co", "Co", "Co", "Co", "Co", "Co", "Co", "Co", "Co", "Co", "Co", "Co", "Co", "Co", "Co", "Co", "Co", "Co", "Co", "Co", "Co", "Co", "Co", "Co", "Co", "Co", "Co", "Co", "Co", "Co", "Co", "Co", "Co", "Co", "Co"], "positions_angstrom": [[-3.255, 3.034, 5.5], [-3.255, -0.004, 5.5], [-9.766, -0.004, 5.5], [-9.766, 3.034, 5.5], [-9.764, -1.523, 6.635], [-3.253, 1.515, 6.635], [-9.764, 1.515, 6.635], [-3.253, -1.523, 6.635], [-6.509, -3.041, 6.85], [-6.509, 6.073, 6.85], [-6.509, -0.003, 6.85], [-6.509, 3.035, 6.85], [-5.281, 4.554, 6.673], [-5.281, 1.516, 6.673], [-5.281, -4.56, 6.673], [-5.281, -1.522, 6.673], [-7.736, -1.522, 6.669], [-7.736, -4.56, 6.669], [-7.736, 1.516, 6.669], [-7.736, 4.554, 6.669], [-9.764, -3.04, 8.052], [-3.253, -0.002, 8.052], [-9.764, -0.002, 8.052], [-9.764, 3.036, 8.052], [-6.511, -3.039, 8.766], [-13.022, -0.0, 8.766], [-6.511, -0.0, 8.766], [-6.511, 3.038, 8.766], [-6.511, -1.519, 10.04], [-6.511, -4.557, 10.04], [-6.511, 1.519, 10.04], [-6.511, 4.557, 10.04], [-3.256, 3.038, 10.04], [-3.256, 0.0, 10.04], [-9.767, 0.0, 10.04], [-3.256, -3.038, 10.04], [-8.483, -1.519, 10.04], [-1.971, 1.519, 10.04], [-8.483, 1.519, 10.04], [-1.971, -1.519, 10.04], [-11.052, -1.519, 10.04], [-4.54, 1.519, 10.04], [-11.052, 1.519, 10.04], [-4.54, -1.519, 10.04], [-6.515, -3.039, 11.339], [-6.516, 6.077, 11.34], [-6.509, 0.0, 11.34], [-6.509, 3.038, 11.339], [-9.773, -3.044, 12.002], [-3.262, 0.003, 12.003], [-9.774, -0.002, 11.986], [-9.774, 3.039, 11.988], [-9.774, -1.512, 13.284], [-3.262, 1.518, 13.322], [-9.774, 1.517, 13.269], [-3.262, -1.528, 13.291], [-6.522, -3.039, 13.321], [-13.034, -0.002, 13.324], [-6.513, -0.001, 13.324], [-6.514, 3.037, 13.322], [-5.255, 4.563, 13.334], [-5.249, 1.519, 13.348], [-5.26, -4.559, 13.331], [-5.254, -1.527, 13.337], [-7.78, -1.513, 13.326], [-7.786, -4.557, 13.34], [-7.777, 1.517, 13.322], [-7.781, 4.548, 13.328], [-3.257, 3.079, 14.52], [-3.255, -0.035, 14.524], [-9.771, 0.02, 14.487], [-9.771, 3.007, 14.491], [-7.581, 1.458, 16.622], [-9.767, 0.214, 16.574], [-11.959, -0.984, 16.652], [-14.084, -2.177, 16.635], [-9.767, 2.709, 16.579], [-11.956, 1.456, 16.647], [-14.073, 0.249, 16.656], [-16.284, -0.924, 16.642], [-11.961, 3.896, 16.654], [-14.074, 2.66, 16.654], [-16.281, 1.45, 16.724], [-11.967, 6.322, 16.669], [-14.086, 5.089, 16.63], [-16.283, 3.832, 16.622], [-11.967, -3.413, 16.667], [-13.368, -3.407, 18.574], [-9.033, 1.455, 18.527], [-11.176, 0.24, 18.551], [-13.355, -0.98, 18.58], [-9.026, 3.88, 18.546], [-11.176, 2.67, 18.552], [-13.35, 1.456, 18.586], [-15.521, 0.232, 18.586], [-11.183, 5.1, 18.572], [-13.357, 3.891, 18.579], [-15.523, 2.68, 18.581], [-17.708, 1.456, 18.597], [-13.37, 6.317, 18.574], [-9.028, -0.971, 18.539], [-11.18, -2.19, 18.566], [-7.613, 1.455, 20.625], [-9.783, 0.24, 20.625], [-11.954, -0.976, 20.625], [-14.124, -2.191, 20.625], [-9.783, 2.67, 20.625], [-11.954, 1.455, 20.625], [-14.124, 0.24, 20.625], [-16.294, -0.976, 20.625], [-11.954, 3.885, 20.625], [-14.124, 2.67, 20.625], [-16.294, 1.455, 20.625], [-11.954, 6.316, 20.625], [-14.124, 5.101, 20.625], [-16.294, 3.885, 20.625], [-11.954, -3.406, 20.625], [-13.4, -3.406, 22.629], [-9.06, 1.455, 22.629], [-11.23, 0.24, 22.629], [-13.4, -0.976, 22.629], [-9.06, 3.885, 22.629], [-11.23, 2.67, 22.629], [-13.4, 1.455, 22.629], [-15.571, 0.24, 22.629], [-11.23, 5.101, 22.629], [-13.4, 3.885, 22.629], [-15.571, 2.67, 22.629], [-17.741, 1.455, 22.629], [-13.4, 6.316, 22.629], [-9.06, -0.976, 22.629], [-11.23, -2.191, 22.629]]}, "run_times": ["search of a film's placings with PET-MAD (132 atoms): 153 s on 16 vCPUs (AMD EPYC).", "r²SCAN+rVV10 relaxation of a slab (132 atoms): 659 s on 60 vCPUs (AMD EPYC).", "r²SCAN+rVV10 relaxation of a slab, 4 runs (60 to 72 atoms): 27 to 456 s each on 16 vCPUs (AMD EPYC, Intel Xeon).", "r²SCAN+rVV10 levels of a slab (132 atoms): 115 s on 60 vCPUs (Intel Xeon)."]}